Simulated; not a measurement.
{"formula": "Na2BaSnTe4", "space_group": "I-42m", "property": "orbital make-up of the electronic states", "method": {"name": "r²SCAN+rVV10, with Löwdin's projections of the states", "program": "our DFT code", "known_error": "In our tests on 61 crystals, our DFT code and VASP agreed within 0.05 eV on a centre and 1 point on a share nine times in ten, but another choice of orbitals often changes a share by 10 to 60% of itself, and typically moves a centre by 0.1 eV, or by 0.3 for an early metal's d and 0.7 for a metal's p."}, "notes": ["Our DFT code projects the states on free atoms' orbitals, made orthogonal by Löwdin's method, and our own script averages over energy, so counts and shares are approximate.", "A shell's centre is the mean energy of the middle 80% of its filled states, over all its element's atoms, and its marks are the means around their 10% and 90% points. Its count includes its share of the bonds, so a formally empty shell has one too.", "Energies are from the valence-band top, and states are counted down to −17 eV. A shell may have gaps between its marks, so its centre is a mean and needn't be a level. Weight in a distant band can pull a mark far out, and the centre too.", "The shares of the highest filled and the lowest empty state are means over any states that are degenerate with them. Those within 0.3 eV can differ, since a flatter band nearby can outweigh that state.", "The rest of the states lies in shells that aren't named, such as most elements' outer s, or in no orbital, as between the atoms. Most metals' empty p shells aren't projected on, so their neighbours' counts and shares take in part of that weight.", "The empty d shell of Ba is projected on for the shares, and not for the counts.", "The d shell of Ba is wide enough to take in part of the neighbours' states, so its weight in the filled states can be too high.", "These states are calculated without spin–orbit coupling, which would split Ba 5p, Sn 5p and Te 5p.", "The remaining notes are on the crystal's structure and ground state.", "Without spin–orbit coupling, a narrow gap in r²SCAN+rVV10 of a compound of Sb, Te, Hg or Tl can be too wide as well as too narrow."], "values": {"filled_shells": {"Ba 5p": {"electrons_per_atom": 6.0, "centre_eV": -13.43, "lower_mark_eV": -13.5, "upper_mark_eV": -13.0}, "Sn 5s": {"electrons_per_atom": 1.4, "centre_eV": -7.96, "lower_mark_eV": -11.5, "upper_mark_eV": -6.2}, "Sn 5p": {"electrons_per_atom": 2.3, "centre_eV": null, "lower_mark_eV": null, "upper_mark_eV": -2.0}, "Te 5s": {"electrons_per_atom": 1.8, "centre_eV": -10.54, "lower_mark_eV": -11.5, "upper_mark_eV": -7.7}, "Te 5p": {"electrons_per_atom": 4.8, "centre_eV": -1.88, "lower_mark_eV": -3.9, "upper_mark_eV": -0.7}}, "shares_within_0.3_eV_of_the_valence_band_top_percent": {"Te 5p": 97, "the rest": 2}, "shares_within_0.3_eV_of_the_conduction_band_bottom_percent": {"Te 5p": 47, "Sn 5s": 35, "Ba 5d": 10, "the rest": 7}, "shares_of_the_highest_filled_state_percent": {"Te 5p": 99, "the rest": 1}, "shares_of_the_lowest_empty_state_percent": {"Te 5p": 42, "Sn 5s": 38, "Ba 5d": 12, "the rest": 8}}, "structure": {"cell": {"a": 7.946, "c": 8.451}, "sites": [["Na", "4c", 0, 0.5, 0], ["Ba", "2a", 0, 0, 0], ["Sn", "2b", 0, 0, 0.5], ["Te", "8i", 0.205, 0.205, 0.3189]], "relaxed_in": "r²SCAN+rVV10", "starting_structure": "a calculated one, made by putting other elements into a structure from the Materials Project or the Crystallography Open Database and relaxing it with the learned potential PET-OMat"}, "ground_state": {"method": "r²SCAN+rVV10", "program": "our DFT code", "energy_above_hull_meV_per_atom": 0, "magnetic_order": "none"}, "notes_on_the_results": {"notes": ["Part of Sn 5p lies far down, among the s bands, which pull its lower mark down to −10.6 eV, and can pull its centre too, which comes out at −4.48 eV, so neither is given as a value.", "The highest energy at which Ba 5p holds most of the states is −13.35 eV, and the next band begins 1.50 eV above that."]}, "run_times": {"this_property": ["Our DFT code, r²SCAN+rVV10 single point with density of states, 2 runs (8 atoms, 5×5×5 k-mesh, 10×10×10 k-mesh for the density of states): 35 to 45 s each on 16 vCPUs (Intel Xeon).", "Of these, the runs added for the analysis of the shells (methods run: r²SCAN+rVV10) used 9.3 vCPU-minutes.", "Of these, the runs added for the analysis of the band edges (methods run: r²SCAN+rVV10) used 12 vCPU-minutes.", "A calculation may also rest on runs that weren't added for it."]}}